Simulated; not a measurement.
{"formula": "BiIrO4", "space_group": "P2_1/c", "property": "dielectric response", "method": {"name": "PBEsol+U (U = 2.5 eV on Ir) perturbation theory, at 0 K", "program": "dft", "known_error": "In our tests of PBEsol on magnetic insulators, nearly all with a U, the electronic permittivity was typically 17% above the measured one (17 crystals, whose mean errors ran from 5 to 40%), and the static one typically 15% off, mostly too high, and at worst by about 43% (19, many measured at room temperature), but no tested crystal had a moment on a 4d or 5d metal."}, "notes": ["HSE06, or a U, can also open a gap in a crystal that is really a metal, and an insulator's response then doesn't apply to it.", "The remaining notes are on the crystal's structure and ground state.", "Without a U, r²SCAN can turn an insulating oxide or halide with moments into a metal.", "The magnetic orders were compared without spin–orbit coupling, which is strong on Ir, and can change which is lowest.", "r²SCAN can give a metal moments that are too large, or that the real one lacks, and can choose the wrong order."], "caution": "Some of these results are doubtful; see the notes after them.", "values": {"static_permittivity": null, "electronic_permittivity": null, "ionic_permittivity": null, "refractive_index": null, "principal_refractive_indices": null, "birefringence": null, "reflectance_below_the_gap": null, "electronic_polarisability_Å3_per_formula_unit": null, "static_permittivity_tensor": null, "electronic_permittivity_tensor": null, "born_charges_e": null, "infrared_active_frequencies_cm-1": null, "permittivity_that_each_adds": null, "other_optical_frequencies_cm-1": null, "highest_polar_longitudinal_frequency_cm-1": null}, "structure": {"cell": {"a": 7.541, "b": 5.465, "c": 7.455, "beta": 99.46}, "sites": [["Bi", "4e", 0.1668, 0.2228, 0.3864], ["Ir", "4e", 0.3383, 0.7321, 0.2013], ["O", "4e", 0.1145, 0.5384, 0.1836], ["O", "4e", 0.1897, 0.0113, 0.1268], ["O", "4e", 0.3381, 0.633, 0.9483], ["O", "4e", 0.4367, 0.092, 0.7993]], "relaxed_in": "r²SCAN", "starting_structure": "a calculated one from the Alexandria database"}, "ground_state": {"method": "r²SCAN", "program": "dft", "energy_above_hull_meV_per_atom": 28, "magnetic_order": "antiferromagnetic", "kind_of_order_is_decided_in_this_method": false}, "notes_on_the_results": {"notes": ["No permittivity is given. In r²SCAN the gap is under 0.3 eV, so the crystal was relaxed again in PBEsol+U, with a U of 2.5 eV on Ir. These results are for that crystal, and the structure that is given is the one from which it began. The new cell is 1.6% smaller. In PBEsol+U the crystal has no gap, so it screens a steady field completely.", "The crystal has no gap in r²SCAN, and a separate run found one of 0.26 eV in HSE06. Spin–orbit coupling, which is left out, may narrow or close this gap. In our tests on 266 insulators with bismuth, it took 0.45 eV off the gap in the median, and up to 1.7.", "The remaining notes are on the crystal's structure and ground state.", "The magnetic order is undecided, since the lowest states are too close to rank with confidence.", "Spin–orbit coupling takes the ground state's largest spin moment from 0.40 to 0.19 μB."]}, "run_times": {"this_property": ["PBEsol+U single point, 12 runs (24 atoms, spin-polarised): from 12 s (16 k-points, light settings) to 37 s (32 k-points) on 4 vCPUs (AMD EPYC), summing to 5.1 min.", "PBEsol+U single point (24 atoms, 300 k-points, spin-polarised): 60 s on 16 vCPUs (AMD EPYC).", "PBEsol+U search for the lowest filling of the orbitals, 2 runs (24 atoms, 12 k-points, spin-polarised, light settings): 17 to 52 s each on 4 vCPUs (AMD EPYC).", "PBEsol+U relaxation (24 atoms, 120 k-points, spin-polarised, 8 steps): 70 s on 16 vCPUs (AMD EPYC).", "PBEsol+U single point with band energies (24 atoms, 300 k-points, bands at 236 k-points, spin-polarised): 1.8 min on 16 vCPUs (AMD EPYC).", "Together these used 89 vCPU-minutes."]}}